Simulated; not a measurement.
{"formula": "CuSbS", "space_group": "Pnma", "property": "relaxed structure and formation energy", "method": {"name": "r²SCAN", "program": "dft", "known_error": "On compounds other than oxides and halides in our tests, it missed measured formation enthalpies by 0.06 eV per atom and volumes by 1.6% on average. Its competing phases and elements may have used any of our builds. Put on one zero, their energies agreed within 0.13 meV per atom in nine of ten, but about one magnetic run in fifty ended in another state."}, "notes": ["A learned potential took the relaxation's first steps, and DFT finished it. No distortion of lower symmetry was looked for, except any that an order of spins or orbitals brings, so the crystal may be unstable against one.", "The values with spin–orbit coupling rest on a further run, with no atom moved. All the others leave it out.", "The hull is built from a list of measured and predicted phases of these elements, in the same method. Most of those were relaxed by a learned potential and then loosely by DFT, which in a few left the potential's cell as it was.", "In our tests the cohesive energies of 22 transition metals missed by 0.4 eV per atom on average, and a compound carries its elements' errors in proportion.", "The formation energy is relative to fcc Cu, rhombohedral Sb and orthorhombic S₈.", "Our list of phases has no other structure of this formula, so none was compared.", "r²SCAN puts Cu's and Ag's filled d levels too high, so such a compound's gap is typically 0.6 to 1.1 eV too narrow, and can close."], "caution": "Some of these results are doubtful; see the notes after them.", "structure": {"cell": {"a": 11.939, "b": 3.996, "c": 5.652}, "sites": [["Cu", "4c", 0.1869, 0.25, 0.0387], ["Sb", "4c", 0.0138, 0.25, 0.3227], ["S", "4c", 0.3191, 0.25, 0.3308]], "relaxed_in": "r²SCAN", "before_relaxation": {"source": "a calculated one from the Alexandria database", "space_group": "Pnma", "cell": {"a": 12.058, "b": 4.029, "c": 5.693}, "sites": [["Cu", "4c", 0.1887, 0.25, 0.0333], ["Sb", "4c", 0.0139, 0.25, 0.3211], ["S", "4c", 0.3185, 0.25, 0.3298]]}}, "values": {"formation_energy_eV_per_atom": -0.202, "energy_above_hull_meV_per_atom": 39, "cohesive_energy_eV_per_atom": 3.33, "band_gap_eV": 0.0, "states_at_fermi_level_per_eV_per_atom": 0.015, "unenhanced_sommerfeld_coefficient_mJ_per_K2_per_mol_of_atoms": 0.03, "density_g_per_cm3": 5.36, "volume_Å3_per_atom": 22.47, "magnetic_order": "none", "formation_energy_with_spin_orbit_eV_per_atom": -0.199, "band_gap_with_spin_orbit_eV": 0.0, "states_at_fermi_level_with_spin_orbit_per_eV_per_atom": 0.016, "dimensions_of_bonding": 3, "is_polar": false, "nearest_neighbours_Å": {"Cu–S": 2.28, "Sb–S": 2.48}, "neighbours": {"Cu": "3 S (1 at 2.28 and 2 at 2.32 Å) and 1 Sb at 2.62 Å [CuS₃Sb, with angles of 96, 107, 113 and 119°]", "Sb": "1 S at 2.48 Å, 1 Cu at 2.62 Å and 2 Sb at 2.85 Å [1 more S at 3.64 Å]", "S": "3 Cu (1 at 2.28 and 2 at 2.32 Å) and 1 Sb at 2.48 Å [SCu₃Sb tetrahedron, angles 102 to 119°]"}, "shortest_distances_of_other_pairs_Å": {"Cu–Cu": 3.77}, "lowest_mixture_of_other_formulas": [{"formula": "Cu9Sb4S12", "space_group": "R3", "share_of_atoms": 0.694, "formation_energy_eV_per_atom": -0.347, "structure_is_by_analogy": true}, {"formula": "Sb", "share_of_atoms": 0.222}, {"formula": "Cu", "share_of_atoms": 0.083}], "energy_above_that_mixture_meV_per_atom": 39}, "notes_on_the_results": {"notes": ["The states at the Fermi level are averaged over about 0.1 eV. The mesh of k-points doesn't resolve so few, so they and the Sommerfeld coefficient are only rough.", "Through its 3 S, Cu shares corners with 6 Cu (Cu–S–Cu 110 to 119°). That count leaves out Sb.", "The relaxed crystal is itself among the listed phases, one built by analogy.", "No lower state came from starting with parallel spins.", "Any gap is under 0.05 eV, as the valence and conduction bands touch or nearly do. They are at most 0.03 eV apart.", "With spin–orbit coupling any gap is at most 0.02 eV."]}, "run_times": {"relaxation_and_ground_state": ["The learned potential PET-MAD, first guess at the structure, which DFT may not use (12 atoms): 16 s on 4 vCPUs (AMD EPYC).", "r²SCAN single point, 5 runs (12 atoms): from 8 s (150 k-points, light settings) to 25 s (150 k-points, spin-polarised, light settings) on 4 vCPUs, summing to 83 s.", "r²SCAN relaxation (12 atoms, 140 k-points, 7 steps): 56 s on 4 vCPUs (Intel Xeon).", "r²SCAN single point with band energies, 2 runs (12 atoms, 180 k-points): 13 s (bands at 11 k-points) and 30 s (bands at 177 k-points) on 4 vCPUs.", "r²SCAN single point with band energies (12 atoms, 180 k-points, bands at 490 k-points): 18 s on 16 vCPUs (AMD EPYC).", "r²SCAN single point with density of states (12 atoms, 72 k-points, 576-point k-mesh for the density of states): 38 s on 4 vCPUs (Intel Xeon 6975P-C).", "r²SCAN+SOC single point with density of states (12 atoms, 72 k-points, 576-point k-mesh for the density of states): 2.5 min on 16 vCPUs (AMD EPYC).", "r²SCAN+SOC single point with band energies (12 atoms, 72 k-points, bands at 14 k-points): 36 s on 4 vCPUs (AMD EPYC 9R45).", "Together these used 63 vCPU-minutes."]}}